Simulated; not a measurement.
{"formula": "BiVO4", "space_group": "I4_1/amd", "property": "Seebeck coefficient against doping and temperature", "of": {"carriers": "electrons"}, "method": {"name": "Boltzmann equation at a constant relaxation time, on HSE06's bands with spin–orbit coupling, as our own script fitted them to its levels and r²SCAN's", "program": "The DFT code and BoltzTraP2 26.3.1"}, "notes": ["BoltzTraP2 interpolated the bands from 177 k-points that symmetry leaves distinct, and misses further points near the edges by about 1 meV.", "Each mass is that of one parabolic band with as many electrons and the same conductivity or Seebeck coefficient.", "The values without an axis are for grains of all orientations side by side.", "While one sign of carrier conducts, the coefficient depends on how the relaxation time changes with energy, and not on its length. The second set of values has scattering in proportion to the density of states, which in doped crystals missed measurements by more, nearly always falling short, and sometimes had the wrong sign.", "The highest power factor is sought among the dopings of 10¹⁷ to 10²¹ per cm³ that give the coefficient the carriers' own sign, and leave the Fermi level within 0.5 eV of the gap.", "Doping only moves the Fermi level in the static crystal's bands, which is crude at 10²¹ per cm³. Phonon drag and polarons are left out, and whether the crystal can be so doped or so heated isn't calculated.", "The remaining notes are on the crystal's structure and ground state.", "With spin–orbit coupling a gap in r²SCAN is usually too narrow, so it needn't be nearer the real one than the gap without."], "caution": "Some of these results are doubtful; see the notes after them.", "values": {"net_doping_per_cm3": [1e+18, 1e+19, 1e+20, 1e+21], "seebeck_coefficient_microvolt_per_K": {"300 K": [-668, -470, -275, -100], "600 K": [-739, -541, -343, -149], "900 K": [-770, -572, -374, -175]}, "seebeck_coefficient_with_scattering_by_density_of_states_microvolt_per_K": {"300 K": [-623, -425, -232, -80], "600 K": [-717, -519, -323, -144], "900 K": [-761, -562, -365, -173]}, "seebeck_coefficient_by_axis_microvolt_per_K": {"a": {"300 K": [-682, -484, -287, -102], "600 K": [-742, -544, -345, -147], "900 K": [-771, -572, -374, -174]}, "c": {"300 K": [-665, -467, -272, -100], "600 K": [-738, -540, -342, -150], "900 K": [-770, -572, -374, -176]}}, "conductivity_over_relaxation_time_1e18_per_ohm_m_s": {"300 K": [0.021, 0.21, 2.1, 19], "600 K": [0.018, 0.18, 1.8, 17], "900 K": [0.016, 0.16, 1.6, 15]}, "conductivity_over_relaxation_time_by_axis_1e18_per_ohm_m_s": {"a": {"300 K": [0.006, 0.06, 0.61, 6.0], "600 K": [0.0056, 0.056, 0.56, 5.2], "900 K": [0.005, 0.05, 0.5, 4.7]}, "c": {"300 K": [0.051, 0.51, 5.0, 44], "600 K": [0.044, 0.44, 4.4, 40], "900 K": [0.039, 0.39, 3.9, 36]}}, "fermi_level_above_the_conduction_band_bottom_eV": {"300 K": [-0.14, -0.08, -0.02, 0.08], "600 K": [-0.33, -0.21, -0.09, 0.06], "900 K": [-0.54, -0.36, -0.18, 0.02]}, "conductivity_mass_in_electron_masses": {"300 K": [1.3, 1.3, 1.4, 1.5], "600 K": [1.5, 1.5, 1.5, 1.7], "900 K": [1.7, 1.7, 1.7, 1.9]}, "seebeck_mass_in_electron_masses": {"300 K": [3.9, 3.9, 3.9, 3.6], "600 K": [3.4, 3.4, 3.3, 3.0], "900 K": [2.9, 2.8, 2.8, 2.6]}, "highest_power_factor_over_relaxation_time_1e10_W_per_m_K2_s": {"300 K": 22, "600 K": 39, "900 K": 47}, "doping_at_that_power_factor_per_cm3": {"300 K": 4e+20, "600 K": 7e+20, "900 K": 9e+20}, "seebeck_coefficient_at_that_power_factor_microvolt_per_K": {"300 K": -156, "600 K": -178, "900 K": -185}, "gap_of_these_bands_eV": 3.47}, "structure": {"origin_choice": 2, "cell": {"a": 7.303, "c": 6.441}, "sites": [["Bi", "4a", 0, 0.75, 0.125], ["V", "4b", 0, 0.25, 0.375], ["O", "16h", 0, 0.0689, 0.2059]], "relaxed_in": "r²SCAN", "starting_structure": "a measured one from the Crystallography Open Database"}, "ground_state": {"method": "r²SCAN", "program": "dft", "energy_above_hull_meV_per_atom": 0, "magnetic_order": "none"}, "notes_on_the_results": {"notes": ["The bands are r²SCAN's, corrected by a fit to HSE06's own levels at 37 k-points. Near the edges the fit misses a point that is left out of it by about 2 meV, on average.", "The bands have a gap of 3.47 eV, against a gap of 2.66 eV in r²SCAN with spin–orbit coupling.", "Within 0.3 eV of their bottom, the conduction bands have minima at a point near k = (0.01, 0, 0.65) (2 valleys). Here k is in the reciprocal axes of the conventional cell. Valleys with a barrier of under 15 meV between them count as one.", "The remaining notes are on the crystal's structure and ground state.", "Without spin–orbit coupling, a wide gap in r²SCAN of an oxide of Bi is typically within about 10% of the measured edge of absorption."], "on_the_method": {"known_error": "In our only tests with gaps over 1 eV in r²SCAN, on three oxides and TiCoSb, whose gaps reach 2.2 eV, it fell short of all 14 measured coefficients, typically by a third."}}, "run_times": {"this_property": ["r²SCAN+SOC single point with band energies, 4 runs (12 atoms, 4×4×4 k-mesh): from 10 s (bands at 15 k-points) to 22 s (bands at 81 k-points) on 16 vCPUs (AMD EPYC), summing to 59 s.", "r²SCAN+SOC single point with band energies (12 atoms, 4×4×4 k-mesh, bands at 6 k-points): 15 s on 4 vCPUs (AMD EPYC).", "Gaussian-process model of a hybrid's correction to the bands, 3 runs: 1 to 2 s each on 4 vCPUs (AMD EPYC), summing to 4 s.", "HSE06+SOC single point with band energies, 2 runs (12 atoms, 3×3×3 k-mesh, light settings): 1.7 min (bands at 13 k-points) and 1.8 min (bands at 18 k-points) on 16 vCPUs (AMD EPYC).", "BoltzTraP2, band interpolation and Boltzmann transport (12 atoms, 8 bands, 177 irreducible k-points): 6 s on 4 vCPUs (AMD EPYC).", "BoltzTraP2, band interpolation and search for valleys (12 atoms, 8 bands, 177 irreducible k-points): 2 s on 4 vCPUs (AMD EPYC).", "Together these used 74 vCPU-minutes."]}}